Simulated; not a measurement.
{"material": "amorphous SiO₂/largely crystalline HfO₂ with an oxide layer of 75% Ti and 25% Tc", "family": "dipole layers between amorphous silica and largely crystalline hafnia", "design": {"dopant": "Tc", "codopant": "Ti", "share": 75}, "added_cations_1e14_per_cm2": {"Tc": 1.81, "Ti": 5.44}, "method": "Learned potentials made this structure. NEP89 quenched the two films, and PET-MAD relaxed them, and then, with every mass set to 25 u, melted the middle of the stack at 5000 K, held it at 3200 K for 4.5 ps, cooled it to 1400 K in 9 ps and then to 100 K, and relaxed it. r²SCAN at 500 eV (PAW, Γ point, dipole correction) then relaxed it for up to 12 steps, towards 0.12 eV/Å. Atoms tagged 0 stayed where the potentials put them, and those tagged 2 moved as one body. The undoped stacks' and crystalline oxides' values were calculated beforehand in the DFT code, with the same PAW files. A threshold shift is the vacuum step of a blank, which is the same stack with a layer of HfO₂, less this stack's. In trials with Tc alone, no chain of bonds joined the silica to the hafnia in 8 of 11 cells. The shift of such a cell is that of two separate faces with the oxide between them, and not of a bonded gate stack.", "check_against_measurements": "This method missed its check: for six elements, differences between mean shifts were 0.32 V off, where 0.25 was allowed and predicting no change gives 0.44. That supports a large change's direction, and not its size. The other quantities are unchecked. No measured shift was compared for Tc. Measured with Ti alone, in other stacks: about +0.25 V for 1 nm of its oxide (Maeng et al., Applied Physics Letters 96, 082905, 2010).", "limits": "There is no silicon channel, gate metal or fixed charge, and the layer was put at the interface by hand. The potentials have no explicit long-range electrostatics. PET-MAD's energies favour large dipoles more than r²SCAN's do, so it probably exaggerates differences between layers. The slab's free faces can set its gap. The melt's height is fixed by an assumed volume for each oxide, which the added thickness mostly repeats.", "note": "This is one small glass. Its step scatters from glass to glass by 0.6 to 1.2 V, depending on the layer, so only the mean of many is a prediction. A state's shares are as the DFT code divides it among the atoms, and another division would give other shares.", "zero_of_the_shifts": "The blank only adds HfO₂ to HfO₂, which should shift nothing, yet its vacuum step lies 0.26 ± 0.05 V from that of the stack with no layer, for an unknown cause. So the zero of these shifts is unsure by about that much, and those from the blank were mostly more negative than the measured ones.", "threshold_shift_of_all_cells_V": {"mean": -0.349, "standard_error": 0.079, "cells": 114, "mean_from_the_stack_with_no_layer": -0.101}, "r2SCAN": {"vacuum_step_hafnia_less_silica_eV": -2.375, "slab_gap_eV": 1.32, "highest_filled_state_shares": {"Si": 0.03, "O": 0.96, "Hf": 0.0, "Ti": 0.01, "Tc": 0.0}, "lowest_empty_state_shares": {"Si": 0.0, "O": 0.47, "Hf": 0.03, "Ti": 0.02, "Tc": 0.48}, "threshold_shift_V": 0.07, "largest_force_left_eV_per_angstrom": 0.072, "dopants": {"Tc": {"effective_coordination_number": 4.23, "oxygen_bond_angstrom": 1.738, "share_of_its_oxygens_on_Si": 0.0, "share_of_its_oxygens_on_Hf": 0.67}, "Ti": {"effective_coordination_number": 4.51, "oxygen_bond_angstrom": 1.876, "share_of_its_oxygens_on_Si": 0.41, "share_of_its_oxygens_on_Hf": 0.59}}, "Si_O_Si_bridges": 41, "oxygens_on_one_Si": 14, "O_O_bonds": 0}, "structure_from_the_learned_potentials": {"cell_angstrom": [10.5, 10.5, 30.0], "elements": "Si O Si Si Si O O Si O O Si O O O O O Si O Si O O O O Si O Si Si O O O O Si O O O Si Si Si O O O Si Si Si Si O Si O O O O O O Si O O Si O O O O O O O O O Si O O Si O O Hf Hf O O O O Hf O Hf O O O O O O O Hf O O O O Hf Hf O O O Hf Hf O O Hf Hf O O O Hf O O O O O O O Hf Hf O Hf O O O O O O O O Hf O Hf O Hf Hf O O Hf O Hf O Hf O Hf Hf O O O Ti Tc O O Tc O Ti Ti Ti O O O O O O Ti O O O O Ti O O O O", "tags": "000101000001100001110101011000110100001110110110101011000011010011101011212221211122111211212222122122212211221122212211112211121211211221221111111111111111111111111111111", "positions_angstrom": [[4.517, 4.554, 6.291], [3.075, 4.313, 6.985], [4.161, 9.939, 6.308], [8.445, 5.859, 13.639], [8.043, 7.101, 6.374], [4.434, 0.36, 10.266], [4.951, 3.144, 5.635], [3.866, 0.668, 8.789], [1.1, 3.578, 8.651], [8.564, 9.489, 8.74], [5.426, 1.963, 6.652], [9.418, 0.597, 10.741], [6.442, 2.942, 15.728], [9.339, 2.092, 8.38], [1.422, 2.11, 6.544], [8.844, 5.83, 5.778], [1.598, 0.598, 7.125], [7.09, 0.525, 14.501], [5.617, 10.408, 14.183], [6.956, 9.976, 10.712], [9.036, 8.365, 6.436], [4.755, 5.659, 12.101], [6.899, 2.22, 7.217], [6.87, 7.833, 14.9], [2.257, 0.732, 8.603], [4.62, 6.707, 10.87], [8.523, 9.805, 10.335], [7.51, 6.721, 7.872], [4.508, 1.939, 8.006], [8.569, 0.456, 6.483], [0.257, 6.478, 10.071], [10.025, 7.197, 11.384], [5.689, 4.797, 7.398], [0.743, 2.152, 12.026], [2.621, 10.382, 6.089], [6.006, 6.187, 8.17], [9.541, 4.578, 6.493], [8.461, 1.982, 6.998], [3.052, 6.63, 10.377], [5.647, 6.151, 9.728], [9.179, 6.108, 12.223], [9.264, 9.726, 7.272], [5.057, 3.641, 16.093], [1.62, 6.253, 11.006], [1.624, 3.633, 7.098], [0.55, 3.042, 17.475], [1.543, 3.476, 12.554], [5.227, 0.574, 5.837], [4.952, 8.284, 11.117], [0.638, 4.596, 6.234], [4.5, 0.627, 15.092], [5.017, 7.252, 7.45], [9.285, 6.126, 14.986], [5.392, 9.856, 11.146], [9.304, 4.631, 8.127], [4.519, 5.859, 5.3], [5.155, 7.275, 5.823], [0.322, 10.137, 7.317], [7.224, 6.964, 13.602], [8.661, 2.044, 12.756], [6.736, 7.377, 5.439], [8.243, 8.542, 15.537], [4.384, 8.617, 5.402], [4.37, 9.854, 7.948], [9.156, 8.515, 11.107], [9.584, 3.319, 10.55], [9.685, 1.998, 11.538], [8.979, 3.137, 5.976], [1.017, 7.339, 12.126], [10.008, 3.449, 9.012], [0.649, 7.725, 16.195], [5.111, 4.764, 17.315], [3.718, 2.976, 23.18], [9.215, 6.929, 16.8], [8.961, 1.565, 22.694], [3.72, 1.603, 24.654], [1.971, 4.093, 22.877], [2.271, 3.182, 19.186], [0.219, 2.979, 23.175], [9.065, 9.534, 19.742], [8.501, 0.056, 16.055], [3.651, 8.081, 21.026], [5.467, 1.565, 22.694], [3.716, 6.863, 24.625], [3.391, 8.033, 17.064], [7.842, 5.121, 17.57], [7.177, 2.837, 21.106], [1.973, 9.35, 22.866], [4.141, 4.039, 19.088], [1.587, 4.734, 11.533], [7.219, 4.424, 24.698], [1.897, 8.336, 19.265], [3.715, 4.421, 24.7], [0.222, 8.233, 23.146], [5.467, 5.572, 24.263], [8.967, 4.09, 22.883], [3.439, 0.317, 20.482], [3.724, 9.659, 24.684], [8.971, 0.309, 24.271], [3.67, 9.374, 18.988], [5.466, 4.091, 22.888], [0.221, 4.424, 24.692], [7.221, 8.23, 23.15], [1.975, 1.722, 20.578], [0.218, 6.863, 24.618], [5.464, 6.818, 22.672], [7.371, 10.397, 17.531], [8.992, 7.088, 20.313], [5.476, 9.348, 22.868], [1.971, 6.823, 22.667], [0.833, 3.912, 13.956], [3.886, 2.852, 21.009], [7.216, 1.605, 24.655], [0.223, 9.661, 24.684], [0.22, 1.604, 24.645], [9.17, 1.106, 20.55], [3.723, 8.231, 23.147], [7.216, 6.864, 24.626], [5.247, 6.811, 20.618], [2.823, 0.094, 17.649], [8.714, 5.206, 20.159], [4.481, 4.407, 14.787], [8.963, 6.82, 22.668], [7.225, 9.66, 24.689], [3.512, 5.706, 20.217], [9.05, 1.931, 15.436], [2.456, 9.379, 14.828], [1.97, 5.572, 24.256], [8.771, 2.206, 19.007], [7.216, 2.977, 23.181], [0.169, 2.544, 21.122], [7.013, 9.365, 19.169], [8.968, 5.571, 24.258], [7.738, 7.509, 18.353], [7.134, 7.859, 20.943], [5.474, 0.309, 24.272], [1.974, 1.567, 22.692], [7.612, 3.754, 19.358], [8.971, 9.348, 22.866], [1.974, 0.309, 24.27], [5.35, 10.484, 19.047], [0.261, 2.833, 15.483], [5.463, 1.394, 20.547], [5.296, 7.922, 18.929], [0.953, 5.459, 19.76], [3.885, 2.69, 16.794], [1.995, 7.029, 20.592], [2.323, 7.929, 15.69], [5.688, 2.744, 19.044], [6.394, 6.858, 16.09], [1.172, 4.559, 18.246], [7.921, 4.355, 13.799], [7.414, 2.63, 14.035], [0.167, 9.336, 18.744], [3.151, 1.078, 16.179], [0.289, 7.729, 21.103], [0.618, 0.36, 19.878], [1.598, 1.478, 15.341], [10.114, 7.529, 18.59], [2.778, 6.65, 14.71], [3.11, 3.101, 12.721], [6.41, 6.164, 17.74], [7.198, 0.281, 20.706], [5.988, 5.281, 19.585], [0.003, 5.389, 17.231], [5.676, 8.848, 14.626], [4.613, 4.054, 13.03], [10.143, 10.023, 17.182], [2.637, 5.15, 17.612], [5.221, 10.437, 12.634], [5.921, 2.822, 12.986]]}, "structure_after_r2SCAN": {"cell_angstrom": [10.5, 10.5, 30.0], "elements": "Si O Si Si Si O O Si O O Si O O O O O Si O Si O O O O Si O Si Si O O O O Si O O O Si Si Si O O O Si Si Si Si O Si O O O O O O Si O O Si O O O O O O O O O Si O O Si O O Hf Hf O O O O Hf O Hf O O O O O O O Hf O O O O Hf Hf O O O Hf Hf O O Hf Hf O O O Hf O O O O O O O Hf Hf O Hf O O O O O O O O Hf O Hf O Hf Hf O O Hf O Hf O Hf O Hf Hf O O O Ti Tc O O Tc O Ti Ti Ti O O O O O O Ti O O O O Ti O O O O", "tags": "000101000001100001110101011000110100001110110110101011000011010011101011212221211122111211212222122122212211221122212211112211121211211221221111111111111111111111111111111", "positions_angstrom": [[4.517, 4.554, 6.291], [3.075, 4.313, 6.985], [4.161, 9.939, 6.308], [8.512, 6.087, 13.694], [8.043, 7.101, 6.374], [4.441, 0.393, 10.271], [4.951, 3.144, 5.635], [3.866, 0.668, 8.789], [1.1, 3.578, 8.651], [8.564, 9.489, 8.74], [5.426, 1.963, 6.652], [9.416, 0.694, 10.777], [6.523, 3.196, 15.771], [9.339, 2.092, 8.38], [1.422, 2.11, 6.544], [8.844, 5.83, 5.778], [1.598, 0.598, 7.125], [7.142, 0.768, 14.535], [5.675, 10.648, 14.182], [6.99, 10.061, 10.696], [9.036, 8.365, 6.436], [4.766, 5.801, 12.128], [6.899, 2.22, 7.217], [6.943, 8.091, 14.922], [2.257, 0.732, 8.603], [4.651, 6.807, 10.858], [8.556, 9.89, 10.321], [7.51, 6.721, 7.872], [4.508, 1.939, 8.006], [8.569, 0.456, 6.483], [0.281, 6.605, 10.064], [10.096, 7.332, 11.391], [5.689, 4.797, 7.398], [0.752, 2.28, 12.06], [2.621, 10.382, 6.089], [6.006, 6.187, 8.17], [9.541, 4.578, 6.493], [8.461, 1.982, 6.998], [3.094, 6.748, 10.344], [5.661, 6.196, 9.739], [9.261, 6.28, 12.285], [9.264, 9.726, 7.272], [5.139, 3.899, 16.126], [1.662, 6.364, 10.964], [1.624, 3.633, 7.098], [0.72, 3.348, 17.471], [1.567, 3.62, 12.527], [5.227, 0.574, 5.837], [5.006, 8.369, 11.151], [0.638, 4.596, 6.234], [4.547, 0.927, 15.031], [5.017, 7.252, 7.45], [9.338, 6.361, 15.057], [5.438, 9.94, 11.149], [9.304, 4.631, 8.127], [4.519, 5.859, 5.3], [5.155, 7.275, 5.823], [0.322, 10.137, 7.317], [7.309, 7.217, 13.634], [8.679, 2.216, 12.784], [6.736, 7.377, 5.439], [8.317, 8.815, 15.546], [4.384, 8.617, 5.402], [4.37, 9.854, 7.948], [9.226, 8.648, 11.137], [9.577, 3.386, 10.548], [9.696, 2.1, 11.561], [8.979, 3.137, 5.976], [1.097, 7.443, 12.106], [10.008, 3.449, 9.012], [0.764, 7.934, 16.182], [5.22, 5.042, 17.339], [3.844, 3.297, 23.211], [9.307, 7.3, 16.809], [9.088, 1.886, 22.726], [3.847, 1.925, 24.685], [2.097, 4.415, 22.909], [2.367, 3.535, 19.23], [0.346, 3.3, 23.206], [9.182, 9.842, 19.766], [8.589, 0.337, 16.042], [3.774, 8.408, 21.066], [5.593, 1.886, 22.725], [3.842, 7.184, 24.656], [3.483, 8.31, 17.07], [7.952, 5.401, 17.612], [7.31, 3.156, 21.135], [2.1, 9.672, 22.897], [4.26, 4.352, 19.136], [1.63, 4.83, 11.456], [7.345, 4.745, 24.73], [2.031, 8.65, 19.296], [3.842, 4.742, 24.731], [0.348, 8.555, 23.177], [5.593, 5.893, 24.295], [9.093, 4.412, 22.914], [3.558, 0.648, 20.494], [3.851, 9.981, 24.715], [9.098, 0.63, 24.303], [3.791, 9.716, 19.006], [5.593, 4.413, 22.919], [0.347, 4.745, 24.724], [7.348, 8.551, 23.181], [2.079, 2.045, 20.607], [0.344, 7.185, 24.649], [5.59, 7.14, 22.703], [7.508, 10.708, 17.548], [9.107, 7.413, 20.35], [5.602, 9.669, 22.9], [2.097, 7.144, 22.699], [0.863, 4.143, 13.906], [4.009, 3.178, 21.026], [7.342, 1.927, 24.686], [0.349, 9.982, 24.715], [0.347, 1.926, 24.676], [9.292, 1.424, 20.583], [3.849, 8.552, 23.179], [7.342, 7.185, 24.658], [5.372, 7.148, 20.643], [2.932, 0.385, 17.646], [8.824, 5.538, 20.187], [4.499, 4.615, 14.825], [9.089, 7.141, 22.7], [7.352, 9.982, 24.72], [3.626, 6.049, 20.224], [9.144, 2.201, 15.466], [2.498, 9.698, 14.883], [2.096, 5.893, 24.288], [8.916, 2.535, 19.045], [7.342, 3.299, 23.212], [0.292, 2.861, 21.151], [7.128, 9.689, 19.184], [9.095, 5.893, 24.29], [7.848, 7.813, 18.375], [7.246, 8.187, 20.968], [5.6, 0.631, 24.304], [2.101, 1.888, 22.724], [7.738, 4.065, 19.393], [9.097, 9.67, 22.898], [2.1, 0.631, 24.301], [5.472, 10.814, 19.068], [0.329, 3.143, 15.486], [5.586, 1.712, 20.576], [5.404, 8.259, 18.962], [1.081, 5.759, 19.771], [3.982, 2.954, 16.858], [2.139, 7.365, 20.628], [2.436, 8.212, 15.685], [5.813, 3.061, 19.08], [6.512, 7.112, 16.121], [1.283, 4.889, 18.248], [7.972, 4.59, 13.848], [7.46, 2.863, 14.056], [0.275, 9.635, 18.768], [3.23, 1.378, 16.172], [0.419, 8.044, 21.119], [0.738, 0.68, 19.891], [1.662, 1.789, 15.368], [10.241, 7.818, 18.617], [2.953, 6.99, 14.667], [3.126, 3.242, 12.767], [6.528, 6.433, 17.773], [7.323, 0.601, 20.725], [6.088, 5.594, 19.62], [0.096, 5.698, 17.287], [5.739, 9.11, 14.714], [4.619, 4.219, 13.064], [10.227, 10.228, 17.179], [2.735, 5.475, 17.592], [5.322, 10.572, 12.629], [5.955, 3.01, 13.035]]}, "run_times": ["melt and quench of 2 cells with the learned potential PET-MAD, 64 runs (171 atoms): 2,274 to 5,690 s each on 4 vCPUs (AMD EPYC, Intel Xeon).", "r²SCAN relaxation, 128 runs (171 atoms): 137 to 883 s each on 16 vCPUs (AMD EPYC, Intel Xeon).", "HSE06 single point, 3 runs (171 atoms): 1,009 to 1,162 s each on 16 vCPUs (AMD EPYC)."]}